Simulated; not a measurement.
{"formula": "BaCuSn2", "space_group": "Cmcm", "property": "electron–phonon coupling and superconductivity", "method": {"name": "Harmonic phonons and their coupling to the electrons by linear response in r²SCAN, without spin–orbit coupling, and then the isotropic Eliashberg equations, with an assumed μ* of 0.13, the conventional value (arXiv:cond-mat/9604124), which we take at the phonons' root mean square energy", "program": "dft", "known_error": "In our tests on 39 superconductors it gave 0.3 to 5.5 times the measured transition temperature, and typically 1.3 times, on 20 its λ was typically 1.5 times the value inferred from experiment, and a few metals that hardly superconduct, or don't, got transitions of up to 12 K."}, "notes": ["The mesh of phonons stands for a supercell 12 Å wide. The electrons' smearing of 0.4 eV, with which the phonons were calculated, can hide a weak charge-density wave. For the sums over the Fermi surface, the phonons and their coupling were interpolated onto a much denser mesh.", "Our own script gets the gap at 0 K, which is Δ and not 2Δ, from the isotropic transition by Mitrović's fit, the coherence length from that gap, and the penetration depth from λ and the plasma energy, as means over directions for a crystal without defects."], "caution": "Some of these results are doubtful; see the notes after them.", "values": {"electron_phonon_coupling_lambda": 0.47, "lambda_by_the_element_that_moves": {"Ba": 0.13, "Cu": 0.09, "Sn": 0.26}, "three_lowest_branches_share_of_lambda_percent": 31, "most_strongly_coupled_share_of_the_zone_that_gives_half_of_lambda_percent": 44, "superconducting_temperature_K": 0.5, "superconducting_temperature_at_other_mu_star_K": {"0.10": 0.92, "0.16": 0.23}, "superconducting_temperature_anisotropic_K": 0.55, "superconducting_temperature_by_mcmillans_formula_K": 0.56, "superconducting_temperature_by_allen_and_dynes_formula_K": 0.57, "superconducting_gap_meV": 0.076, "london_penetration_depth_nm": 57, "coherence_length_nm": 1200, "sommerfeld_coefficient_with_phonon_enhancement_mJ_per_K2_per_mol_of_formula_units": 5.8, "states_of_both_spins_at_fermi_level_per_eV_per_atom": 0.42, "plasma_energy_eV": 4.2, "root_mean_square_fermi_speed_1e6_m_per_s": 0.66, "coupling_weighted_logarithmic_mean_phonon_energy_meV": 9.1, "coupling_weighted_root_mean_square_phonon_energy_meV": 11, "lambda_times_mean_square_phonon_energy_meV2": 54, "phonon_energy_below_which_half_of_lambda_lies_meV": 9.0, "highest_phonon_energy_meV": 22}, "structure": {"cell": {"a": 4.832, "b": 19.423, "c": 4.672}, "sites": [["Ba", "4c", 0, 0.109, 0.25], ["Cu", "4c", 0, 0.3204, 0.25], ["Sn", "4c", 0, 0.4568, 0.25], ["Sn", "4c", 0, 0.7491, 0.25]], "relaxed_in": "r²SCAN", "starting_structure": "a calculated one from the Materials Project"}, "ground_state": {"method": "r²SCAN", "program": "dft", "energy_above_hull_meV_per_atom": 25, "magnetic_order": "none"}, "notes_on_the_results": {"notes": ["The anisotropic transition temperature is from equations that let the gap vary over the Fermi surface, and follow the density of states away from the Fermi level. At a quarter of that temperature, the middle 90% of the states at the Fermi level have gaps of 0.062 to 0.101 meV, a spread of 49% of their mean. With a transition under 1 K, that spread is unsure, and isn't among the values.", "With an eighth of the points on the mesh for the Fermi surface, λ comes out within 1%, and the transition within 0.1 K. The full mesh's density of states is within 3% of the converged one. The phonons' own mesh wasn't refined. The phonons were calculated directly at none of the wavevectors that would double the primitive cell, so an instability there could be missed."]}, "run_times": {"this_property": ["r²SCAN single point, 2 runs (8 atoms): 8 s (48 k-points) and 22 s (432 k-points) on 4 vCPUs (AMD EPYC).", "r²SCAN relaxation (8 atoms, 160 k-points, 5 steps): 13 s on 16 vCPUs (AMD EPYC).", "r²SCAN DFPT electron–phonon coupling with its ground state, Boltzmann resistivity and Eliashberg equations (8 atoms, 243 k-points, 9-point q-mesh, 4,608-point fine k- and q-mesh): 31 min on 60 vCPUs (Intel Xeon).", "Together these used 31 vCPU-hours."]}}